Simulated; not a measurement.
{"formula": "Ta4WMo3", "space_group": "Pmmm", "property": "electric field gradients and quadrupole couplings", "method": {"name": "r²SCAN", "program": "dft", "known_error": "In our tests on 74 crystals, 83 quadrupole couplings of various elements lay typically 10% from the measured ones, and within 25% four times in five, though small ones can be far off."}, "notes": ["Spin–orbit coupling is left out, which can move the gradients at and beside Ta and W. In our tests it moved some heavy elements' by next to nothing, and Bi's in Bi₂Se₃ by over half."], "caution": "Some of these results are doubtful; see the notes after them.", "structure": {"cell": {"a": 3.222, "b": 4.55, "c": 9.097}, "sites": [["Ta", "1a", 0, 0, 0], ["Ta", "1c", 0, 0, 0.5], ["Ta", "2r", 0, 0.5, 0.2511], ["W", "1f", 0.5, 0.5, 0], ["Mo", "1h", 0.5, 0.5, 0.5], ["Mo", "2s", 0.5, 0, 0.2495]], "relaxed_in": "r²SCAN", "starting_structure": "a calculated one from the Alexandria database"}, "values": {"sites": null}, "ground_state": {"method": "r²SCAN", "program": "dft", "energy_above_hull_meV_per_atom": 7, "magnetic_order": "none"}, "notes_on_the_results": {"notes": ["The gradients are for atoms at rest. Vzz is the tensor's principal value of largest size, in 10²¹ V/m², and η its asymmetry. C_Q is the size of eQVzz/h, for ⁹⁵Mo, which has spin 5/2 and Q = −22 mb (Stone, IAEA, INDC(NDS)-0833, 2021). A site's number counts its element's sites in the structure's order. None is given as a value, since a gradient at Mo didn't settle.", "The gradient at Mo1 didn't settle, since its Vzz of about +0.46 changes by 0.29 on a coarser mesh of k-points.", "The gradient at Mo2 didn't settle, since its Vzz of about +0.19 changes by 0.28 on a coarser mesh of k-points.", "Vzz at other sites: Ta1 +3.91 (with η = 0.82, so of unsure sign), Ta2 +0.58, Ta3 −1.99 (with η = 0.86, so of unsure sign), W −1.33. Vzz at W is unsure, since it changes much with the k-points.", "At another element's site that isn't called unsure, a coarser mesh of k-points may change the gradient by up to a quarter, or by 0.04 × 10²¹ V/m² where it is small."]}, "run_times": {"this_property": ["r²SCAN single point with electric field gradients, 2 runs (8 atoms): 12 s (1,400 k-points) and 23 s (2,808 k-points) on 16 vCPUs (AMD EPYC)."]}}